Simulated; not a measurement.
{"formula": "Rb2CuCl2F2", "space_group": "Immm", "property": "magnetic ground state among collinear orders", "method": {"name": "r²SCAN", "program": "dft", "known_error": "On insulators without a U in our tests, it told rightly whether a magnet has a net moment or is an antiferromagnet in 124 of 135, missed measured ordered moments by 0.4 μB on average, and gave an order to 9 of 22 that really have none. Its competing phases and elements may have used any of our builds. Put on one zero, their energies agreed within 0.13 meV per atom in nine of ten, but about one magnetic run in fifty ended in another state."}, "notes": ["The moments are spins alone, and a site's is that within a sphere whose radius is about 0.4 of its atom's shortest bond."], "caution": "Some of these results are doubtful; see the notes after them.", "values": {"magnetic_order": "antiferromagnetic", "kind_of_order_is_decided_in_this_method": false, "net_moment_μB_per_formula_unit": 0.0, "site_moments_μB": {"Cu": [0.64, -0.64], "Cl": [0.06, -0.06]}, "list_of_orders": [{"order": "parallel spins", "energy_meV_per_magnetic_atom": 0}, {"order": "spins opposed in none of the Cu–Cu pairs at 4.48 Å and all at 8.14 Å", "energy_meV_per_magnetic_atom": 0.2}, {"order": "the ground state's order (spins opposed in half of the Cu–Cu pairs at 4.48 Å and half at 8.14 Å)", "energy_meV_per_magnetic_atom": 1.3}, {"order": "spins opposed in all of the Cu–Cu pairs at 4.48 Å and half at 8.14 Å", "energy_meV_per_magnetic_atom": 3.3}]}, "structure": {"cell": {"a": 4.047, "b": 5.014, "c": 15.032}, "sites": [["Rb", "4i", 0, 0, 0.3765], ["Cu", "2a", 0, 0, 0], ["Cl", "4i", 0, 0, 0.1506], ["F", "2b", 0, 0.5, 0.5], ["F", "2d", 0.5, 0, 0.5]], "relaxed_in": "r²SCAN", "starting_structure": "a calculated one from the Alexandria database"}, "ground_state": {"method": "r²SCAN", "program": "dft", "energy_above_hull_meV_per_atom": 50}, "notes_on_the_results": {"notes": ["By their coarse meshes of k-points, the list's energies can be several meV off.", "The crystal's relaxation began in space group I4/mmm with 7 atoms in the primitive cell, and didn't keep that symmetry.", "Spins are opposed in all of the Cu–Cu pairs at 4.05 Å and in none at 5.01 Å. The spins form alternating (1 0 −1) layers, 3.9 Å apart. In the usual tetragonal axes of the undistorted crystal, they are (101) layers. The pairs that F bridges at over 140° are Cu–F–Cu at 4.05 Å (180°), all opposed.", "This is the lowest state found from five collinear starts. The list's distances and energies, per Cu, are from rougher runs with fewer k-points, on the structure relaxed from parallel spins. With the two compared states relaxed and with the full k-points, this state lies 48 meV per Cu below parallel spins. The list leaves out the state without moments, which lies at +239. In the list, the states at 0 and +0.2 are metals.", "This order ends lower than in the list, after a relaxation that strains the crystal by up to 11.3%.", "This order drops a symmetry axis through the Cu ions, whose partly filled d level can then take a filling of its orbitals that parallel spins may have missed. So its difference from parallel spins may not be a coupling of the spins, and the order is in doubt.", "Without a U, the gap in r²SCAN of a compound with moments on an open d shell can be several times too narrow."]}}